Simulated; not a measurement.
{"formula": "AsS2", "space_group": "P2_1", "property": "vacancy", "of": {"defect": "S vacancy", "site": ["S", "2a", 0.3616, 0.7885, 0.6858], "charge": 0}, "method": {"name": "r²SCAN+rVV10 supercell, relaxed in a fixed cell", "program": "our DFT code", "known_error": "In 25 pure metals the vacancy's energy was 0.3 eV from the measured one on average and up to 1.1 eV off, and five vacancies other than O's in compounds with a gap were 0.2 to 1.1 eV too low; no alloy or metallic compound was checked, and of magnetic compounds only two oxides, whose O vacancies were 0.3 and 0.9 eV too high."}, "notes": ["It is in a supercell of 72 atoms that repeats every 10.0 Å.", "Only the neutral defect was calculated, though in a crystal with a gap a charged one may cost less.", "An element's sites are numbered in the order in which the structure lists them.", "The remaining notes are on the crystal's structure and ground state.", "The gap in r²SCAN+rVV10 is typically 20 to 30% too narrow, by our tests."], "caution": "Some of these results are doubtful; see the notes after them.", "values": {"formation_energy_with_its_atom_put_in_its_element_eV": 0.19, "the_same_with_no_atom_moved_eV": 1.51, "element_as": "orthorhombic S₈ (space group Fddd)", "change_of_net_moment_muB": 0.0}, "structure": {"cell": {"a": 7.154, "b": 10.007, "c": 7.922, "beta": 106.16}, "sites": [["As", "2a", 0.0355, 0, 0.3759], ["As", "2a", 0.1107, 0.5092, 0.1562], ["As", "2a", 0.2676, 0.2839, 0.9375], ["As", "2a", 0.4055, 0.2906, 0.4684], ["S", "2a", 0.0509, 0.2848, 0.6594], ["S", "2a", 0.0532, 0.2877, 0.1117], ["S", "2a", 0.237, 0.9742, 0.6592], ["S", "2a", 0.2693, 0.0007, 0.2194], ["S", "2a", 0.3186, 0.5054, 0.9783], ["S", "2a", 0.3191, 0.5065, 0.4359], ["S", "2a", 0.3616, 0.7885, 0.6858], ["S", "2a", 0.3957, 0.8154, 0.2457]], "relaxed_in": "r²SCAN+rVV10", "starting_structure": "a calculated one from the Materials Project"}, "ground_state": {"method": "r²SCAN+rVV10", "program": "our DFT code", "energy_above_hull_meV_per_atom": 18, "magnetic_order": "none"}, "notes_on_the_results": {"notes": ["Of the sites that DFT relaxed, the cheapest is S7.", "Relaxing moves the nearest atoms: 1 S by 0.24 Å inwards; 1 As by 0.76 Å inwards. The distances that shorten by 0.4 Å or more, to under 3.6 Å, are 1 As–S from 3.52 to 2.29 Å and 1 S–S from 4.08 to 3.48 Å.", "The crystal's gap in r²SCAN+rVV10 is 1.43 eV, and the vacancy leaves no level deep in it, and no free electrons or holes.", "A learned potential (PET-OMat) gave DFT its first guesses, and found no other low minimum by pushing the atoms around this vacancy. From the undistorted crystal, DFT reached the same energy. Also relaxed: S4, 0.04 eV higher (its largest move is As's 0.81 Å and its shortest new contact is As–S at 2.29 Å); S2, 0.64 eV higher (its largest move is As's 0.39 Å and its shortest new contact is As–As at 2.56 Å); S5, 0.64 eV higher (its largest move is As's 0.40 Å and its shortest new contact is As–As at 2.55 Å); S6, 0.89 eV higher; S1, 0.91 eV higher. S3 and S8 don't count, since on relaxing a neighbour moves into the vacancy.", "The crystal lies above a mixture that has elemental S, so S's chemical potential in it may be above the element's, which would raise the energy by as much.", "The remaining notes are on the crystal's structure and ground state.", "Only estimates put some other structures of this formula higher, so one may still be lower. They rest partly on a stored DFT result in ABINIT's r²SCAN, shifted by a fit to the scale of our DFT code's r²SCAN+rVV10, and partly on a structure that a learned potential relaxed, and DFT didn't."]}, "run_times": {"this_property": ["The learned potential PET-OMat, relaxations of a supercell with a vacancy (71 atoms, 8 defect positions): 60 s on 16 vCPUs (AMD EPYC).", "Our DFT code, r²SCAN+rVV10 relaxation in a fixed cell, 17 runs (4 k-points): from 35 s (71 atoms, 6 steps) to 66 s (71 atoms, 11 steps) on 16 vCPUs, summing to 14 min.", "Our DFT code, r²SCAN+rVV10 single point, 43 runs: from 13 s (24 atoms, 36 k-points) to 43 s (71 atoms, 12 k-points) on 16 vCPUs (AMD EPYC), summing to 23 min.", "Our DFT code, r²SCAN+rVV10 single point (24 atoms, 12 k-points): 17 s on 4 vCPUs (AMD EPYC).", "Together these used 10 vCPU-hours.", "Its runs, timed or not, include those on the perfect crystal, but not any shared ones behind its element's energy."]}}